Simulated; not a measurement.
{"formula": "KCmSiSe4", "space_group": "P2_1", "property": "band gap", "method": {"name": "HSE06, without phonons or spin–orbit coupling, but for the values that name the coupling", "program": "dft", "known_error": "We have no test on such magnets, and in our tests on four magnetic dioxides of actinides HSE06 missed the measured gap by 0.3 eV on average."}, "notes": ["Whether the gap is direct is judged in the zone of the magnetic cell, which is twice as large as the crystal's primitive cell and folds its bands.", "That is with the moments along c, and is only an estimate, since a magnet's band edges may be other states in the two methods.", "The remaining notes are on the crystal's structure and ground state.", "Nearly all the compounds of Cm from which the hull is built are copies of like elements' compounds, so a missing competing phase is likelier than usual.", "r²SCAN+rVV10 can choose the wrong magnetic order, or give one to a crystal that really has none."], "caution": "The crystal's structure or ground state is in some doubt; see the notes after the results.", "structure": {"cell": {"a": 6.702, "b": 6.941, "c": 8.831, "beta": 108.01}, "sites": [["K", "2a", 0.2396, 0, 0.4366], ["Cm", "2a", 0.2693, 0.0118, 0.9476], ["Si", "2a", 0.284, 0.4768, 0.182], ["Se", "2a", 0.0829, 0.4269, 0.9261], ["Se", "2a", 0.0876, 0.4756, 0.3465], ["Se", "2a", 0.4705, 0.739, 0.7684], ["Se", "2a", 0.4854, 0.7468, 0.216]], "relaxed_in": "r²SCAN+rVV10", "starting_structure": "a guess, made by putting other elements into another crystal's structure, with its cell estimated from like compounds, by learned potentials and a fit to DFT's volumes"}, "values": {"band_gap_eV": 3.07, "gap_type": "indirect, but nearly direct", "least_direct_gap_eV": 3.09, "band_gap_with_spin_orbit_eV": 2.78}, "ground_state": {"method": "r²SCAN+rVV10", "program": "dft", "energy_above_hull_meV_per_atom": 0, "band_gap_eV": 2.54, "band_gap_with_spin_orbit_eV": 2.24, "magnetic_order": "antiferromagnetic"}, "notes_on_the_results": {"notes": ["The gap with spin–orbit coupling is HSE06's, less the 0.29 eV that the coupling takes from the gap in r²SCAN+rVV10 on this structure.", "The remaining notes are on the crystal's structure and ground state.", "The ground state's band edges weren't searched for again with spin–orbit coupling, so its gap with that may be too wide."]}, "run_times": {"this_property": ["HSE06 single point with band energies (28 atoms, 12 k-points, bands at 6 k-points, spin-polarised): 40 min on 32 vCPUs (Intel Xeon)."]}}